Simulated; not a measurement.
{"property": "core-level binding energies and their shifts (XPS)", "surface": "bare Cu₂O(111)", "species": "SiH2Cl2 (dichlorosilane), after a reaction on the surface. It is split into ClH2Si (bonded to the surface's Cu and O) and Cl (bonded to the surface's Cu). Within the adsorbate 1 Si–Cl bond opened.", "structure_from": "r²SCAN+rVV10 in our DFT code relaxed it, after a search with a learned potential. That search was for the whole adsorbate and met this product on the way, so other products may lie lower, and the barrier to it wasn't calculated.", "series": ["Core levels of the products of the adsorption of the chlorosilanes on bare Cu₂O(111), changing the number of Cl", "Core levels of the products of the adsorption of the disubstituted silanes, SiH2X2, on bare Cu₂O(111), changing the group X", "Core levels of the products of the adsorption of SiH2Cl2 on bare oxides, changing the oxide"], "slab": "The slab was cut from the bulk crystal, with 4 trilayers, of which the lowest 2 are held. Its back is bare and relaxed. Here its cell has 32 O, 64 Cu, Si, 2 H and 2 Cl in all, on 1.24 nm², which makes 0.81 of the added species per nm². This is the stoichiometric face, whose singly bonded Cu have sunk sideways, 1.6 Å from their sites, and move easily. A face without them may be more stable, and wasn't tried. The clean face is metastable, as a rearranged form of a slab of 96 atoms lies about 0.1 eV lower in r²SCAN+rVV10.", "definition": "A binding energy is the energy that takes one electron out of that atom's core shell, with the other electrons relaxed and the nuclei held, as in the main line of an X-ray photoelectron spectrum (XPS). It counts from the clean face's vacuum level, with the substrate's own lines held where they are on the clean face, as spectra are aligned in practice. A measured spectrum counts from the sample's Fermi level, and so lies several eV lower, so it's the distances between the lines here, the substrate's included, that compare with one. A shift is this line less the other, so that a positive one is a higher binding energy. Its initial-state part is the change in the depth of the shell's Kohn–Sham level without a hole, and its final-state part is the rest, which is negative where the hole is better screened. Satellites, multiplets and vibrations are left out.", "method": "Plane-wave PAW DFT in VASP 6.6.1, in r²SCAN, HSE06 and PBEsol, all on that one structure, with a cutoff of 450 eV, real-space projectors, Gaussian smearing of 0.05 eV, the Γ point, and the Coulomb kernel cut off across the vacuum. The PAW files are O, Cu, Si_GW, H and Cl_GW. Each energy is the difference of two self-consistent total energies, with and without the hole (ΔSCF). The hole is spherical and has no spin, and the rest of the core is frozen. The runs have no spin. The electron leaves the slab. Our own classical correction turns the thin slab, with a hole in every cell, into a thick solid with one hole. It treats the hole as a charge in a layered dielectric (after Komsa and Pasquarello, Phys. Rev. Lett. 110, 095505, 2013), whose permittivity is the slab's own answer to a field in r²SCAN. With a hole the bands' fillings are held, with few or no empty bands, so VASP's warnings of too few bands and of their order are expected. The energy is minimised until a step gains under 3 meV, or for at most 16 steps (twice, if those still gain over 30), in PBEsol from the ground state's orbitals, and then in each other functional from the last one's. That aims at the state which grows out of the ground state, though where the hole pulls an empty level down, electrons can drift into it. Charges are Bader's, from critic2, and count the hole's own. They're only a rough guide to a shift, since a hole makes its atom's basin swell, and the border between two atoms of one element moves easily. So a species' gain of Bader electrons overstates what the hole draws from the slab, most of all where its atom is bonded to the surface. A bond here is a distance within about 0.4 Å of the sum of two covalent radii. For H that is 0.3 Å, so a line's fragment may be named without an H that bridges to the surface.", "scale": "The calculation gives only differences, so each functional is made to match one measured line of each element, which no shift depends on: Si 2p3/2 at 107.1 eV in SiH4 gas (our estimate from the 107.3 eV that Ozaki et al., 2016 give for Si 2p, which we take for the doublet's centre); Cl 2p3/2 at 207.39 eV in HCl gas (as given by Beach, 1985); Cu 2p3/2 at 932.7 eV from the Fermi level in copper (as given by the X-Ray Data Booklet), with HSE06 made to match r²SCAN on Cu(hfac)(vtms) gas instead; O 1s at 539.9 eV in H2O gas (as given by Ozaki et al., 2016). ", "known_errors": "Our lab check was on OH, water and small molecules on oxides, half of them on TiO₂. r²SCAN missed 14 measured shifts between two lines of one element in one sample by 0.30 eV on average, or 11% of their mean size (HSE06 by 0.31 eV and PBEsol by 0.29 eV), and by 1.1 at most, and had the right sign in 14 of the 14 of 0.2 eV or more. It missed 4 distances between lines of unlike elements by 0.34 eV on average, or 0.16% (HSE06 by 0.26 eV and PBEsol by 0.53 eV), and by 0.5 at most. That met our own marks. It had no case like this one, with such a species on this sort of substrate, so these values' errors may be larger. A transition metal's own line in a compound is less sure: r²SCAN missed 6 measured shifts of Ti, Cr, Fe and Co between gases by 0.45 eV on average, or 18% (HSE06 by 0.30 eV). The scale of Cu is set in a metallic crystal, and carries over to other materials less well. On such scales r²SCAN's binding energies of gases were off from measurements by -0.1 to +0.1 eV for Sn, -1.2 to -0.3 eV for Ti, -1.1 to -0.3 eV for Cr, +0.3 to +0.4 eV for Fe and +0.2 to +0.9 eV for Co (at most 0.3%), and no other element was tested. A distance between such a line and another element's has that error too, and shifts between like compounds should be surer. On the molecules by which we chose the PAW files, r²SCAN's shifts differed on average from those of all-electron PySCF, whose whole core relaxes, by 0.18 eV for Si (7%; 6 molecules; 0.11 eV in the final-state part alone), 0.09 eV for Cl (3%; 7 molecules; 0.03 eV in the final-state part alone), 0.09 eV for Cu (16%; 3 molecules; 0.10 eV in the final-state part alone) and 0.03 eV for O (2%; 8 molecules; 0.05 eV in the final-state part alone). In tests on a few insulators and semiconductors, a line moved by 0.03 eV on average and 0.16 at most with the holes twice as far apart, at the same coverage (21 holes, in PBEsol); by 0.03 eV on average and 0.10 at most with a thicker slab (9 holes, in PBEsol); by 0.01 eV on average and 0.08 at most with a finer k-mesh (15 holes, in PBEsol); by 0.03 eV on average and 0.13 at most with a cutoff of 600 eV and exact projectors (9 holes, in r²SCAN). Between our thin slabs of one compound, the distance of the substrate's own lines from each other varies by up to about 0.4 eV (0.7 in SrTiO₃). No shift of a surface species from a free molecule was checked against measurements, and such a one also has the error of the face's vacuum level. The lines are for this coverage, and include the field of the species in the other cells. In three PBEsol tests outside metals, a quarter of the coverage moved a line by 0.14 to 0.37 eV, or 14 to 27% of the species' change to the vacuum level. A line also depends on its structure: bonds 0.02 Å shorter moved one molecule's Hf 4f by 0.22 eV.", "substrate": {"about": "Its own lines are of a hole on one atom near the clean slab's middle, which is only 4 Å under its outermost atoms, moved by their initial-state shifts to the mean of that element's atoms there.", "binding_energy_eV": {"Cu 2p3/2": {"r²SCAN": 937.39, "HSE06": 937.46, "PBEsol": 937.4}, "O 1s": {"r²SCAN": 535.73, "HSE06": 535.67, "PBEsol": 536.01}}, "standard_deviation_of_those_atoms'_levels_in_r²SCAN_eV": {"Cu": 0.1, "O": 0.0}, "electronic_permittivity_in_the_slab's_middle_in_r²SCAN": 9.8, "change_of_the_vacuum_level_from_the_clean_face's_in_r²SCAN_eV": -0.12}, "lines": [{"line": "Si 2p3/2", "atom": "Si1", "which_is": "Si in ClH2Si, bonded to 2 H and Cl, and to O of the surface", "atoms_like_it_with_itself": 1, "bond_lengths_ang": {"H": [1.47, 1.47], "Cl": [2.18], "surface O": [1.64]}, "height_over_the_clean_face's_outermost_heavy_atom_ang": 1.5, "doubt": "Its energy was slow to settle, probably as electrons drifted into a level that the hole pulls down. So every functional's value may include some or all of that transfer, and a measured line may be split, or lie higher. ", "binding_energy_eV": {"r²SCAN": 107.38, "HSE06": 107.55, "PBEsol": 107.22}, "shifts": [{"from": "free SiH2Cl2's Si bonded to 2 H and 2 Cl", "eV": {"r²SCAN": -1.46, "HSE06": -1.34, "PBEsol": -1.52}, "initial-state_part_in_r²SCAN_eV": 0.45, "final-state_part_in_r²SCAN_eV": -1.91}], "in_r²SCAN": {"bader_charge_without_and_with_the_hole_e": [2.79, 2.13], "species'_gain_of_bader_electrons_with_the_hole": 0.45, "correction_for_the_hole's_images_already_included_eV": 2.48}}, {"line": "Cl 2p3/2", "atom": "Cl2", "which_is": "Cl, bonded to Cu of the surface", "atoms_like_it_with_itself": 1, "bond_lengths_ang": {"surface Cu": [2.12]}, "height_over_the_clean_face's_outermost_heavy_atom_ang": 1.4, "binding_energy_eV": {"r²SCAN": 203.35, "HSE06": 203.33, "PBEsol": 203.44}, "shifts": [{"from": "free SiH2Cl2's Cl bonded to Si", "eV": {"r²SCAN": -3.1, "HSE06": -3.1, "PBEsol": -3.02}, "initial-state_part_in_r²SCAN_eV": -0.67, "final-state_part_in_r²SCAN_eV": -2.43}], "in_r²SCAN": {"bader_charge_without_and_with_the_hole_e": [-0.59, 0.03], "species'_gain_of_bader_electrons_with_the_hole": 0.32, "correction_for_the_hole's_images_already_included_eV": 2.46}}, {"line": "Cl 2p3/2", "atom": "Cl3", "which_is": "Cl in ClH2Si, bonded to Si, and to Cu of the surface", "atoms_like_it_with_itself": 1, "bond_lengths_ang": {"Si": [2.18], "surface Cu": [2.23]}, "height_over_the_clean_face's_outermost_heavy_atom_ang": 1.6, "binding_energy_eV": {"r²SCAN": 205.35, "HSE06": 205.38, "PBEsol": 205.31}, "shifts": [{"from": "free SiH2Cl2's Cl bonded to Si", "eV": {"r²SCAN": -1.11, "HSE06": -1.06, "PBEsol": -1.15}, "initial-state_part_in_r²SCAN_eV": 1.06, "final-state_part_in_r²SCAN_eV": -2.17}], "in_r²SCAN": {"bader_charge_without_and_with_the_hole_e": [-0.69, -0.04], "species'_gain_of_bader_electrons_with_the_hole": 0.28, "correction_for_the_hole's_images_already_included_eV": 2.5}}, {"line": "Cu 2p3/2", "atom": "Cu4", "which_is": "surface Cu bonded to O, and to Cl of the species", "atoms_like_it_with_itself": 1, "bond_lengths_ang": {"O": [1.89], "species Cl": [2.23]}, "height_over_the_clean_face's_outermost_heavy_atom_ang": -0.6, "binding_energy_eV": {"r²SCAN": 937.74, "HSE06": 937.85, "PBEsol": 937.73}, "shifts": [{"from": "the substrate's own line", "eV": {"r²SCAN": 0.34, "HSE06": 0.39, "PBEsol": 0.33}, "initial-state_part_in_r²SCAN_eV": -0.34, "final-state_part_in_r²SCAN_eV": 0.68}], "in_r²SCAN": {"bader_charge_without_and_with_the_hole_e": [0.5, 1.05], "correction_for_the_hole's_images_already_included_eV": 2.22}}, {"line": "Cu 2p3/2", "atom": "Cu5", "which_is": "surface Cu bonded to O, and to Cl of the species", "atoms_like_it_with_itself": 1, "bond_lengths_ang": {"O": [1.86], "species Cl": [2.12]}, "height_over_the_clean_face's_outermost_heavy_atom_ang": -0.7, "binding_energy_eV": {"r²SCAN": 937.72, "HSE06": 937.82, "PBEsol": 937.72}, "shifts": [{"from": "the substrate's own line", "eV": {"r²SCAN": 0.33, "HSE06": 0.35, "PBEsol": 0.32}, "initial-state_part_in_r²SCAN_eV": 0.08, "final-state_part_in_r²SCAN_eV": 0.25}], "in_r²SCAN": {"bader_charge_without_and_with_the_hole_e": [0.5, 1.05], "correction_for_the_hole's_images_already_included_eV": 2.19}}, {"line": "O 1s", "atom": "O6", "which_is": "surface O bonded to 3 Cu, and to Si of the species", "atoms_like_it_with_itself": 1, "bond_lengths_ang": {"Cu": [1.89, 1.93, 2.03], "species Si": [1.64]}, "height_over_the_clean_face's_outermost_heavy_atom_ang": 0.0, "binding_energy_eV": {"r²SCAN": 537.23, "HSE06": 537.24, "PBEsol": 537.34}, "shifts": [{"from": "the substrate's own line", "eV": {"r²SCAN": 1.5, "HSE06": 1.57, "PBEsol": 1.33}, "initial-state_part_in_r²SCAN_eV": 0.66, "final-state_part_in_r²SCAN_eV": 0.84}], "in_r²SCAN": {"bader_charge_without_and_with_the_hole_e": [-1.42, -0.9], "correction_for_the_hole's_images_already_included_eV": 2.31}}], "agreement_of_the_functionals": {"shifts_whose_sign_they_agree_on": 6, "shifts_whose_sign_they_disagree_on": 0, "their_mean_span": "0.11 eV, or 9% of the shifts' mean size"}, "clean_face's_top_atoms'_binding_energies_in_r²SCAN_eV": ["O bonded to 3 Cu, 0.0 Å deep: 535.11", "Cu bonded to 2 O, 0.7 Å deep: 937.66", "O bonded to 4 Cu, 1.1 Å deep: 536.13", "Cu bonded to O, 1.2 Å deep: 937.54", "O bonded to 4 Cu, 2.5 Å deep: 535.58"], "structure": {"about": "In Å, with z along the outward normal. The atoms with lines are numbered, and the rest of the species and the slab's nearest atoms follow.", "cell_ang": [[11.965, 0.0, 0.0], [-5.982, 10.362, 0.0], [0.0, 0.0, 22.0]], "atoms": ["Si1 0.00 0.00 0.00", "Cl2 1.63 2.45 -0.10", "Cl3 -1.07 -1.90 0.07", "Cu4 -1.21 -2.39 -2.09", "Cu5 2.17 2.63 -2.14", "O6 -0.47 0.57 -1.47", "H 1.38 -0.48 0.07", "H -0.58 0.70 1.15", "O 2.44 2.93 -3.95", "O -0.55 -2.37 -3.86", "Cu -2.11 0.14 -2.32", "Cu -0.46 2.34 -2.24", "Cu 1.10 0.31 -2.72", "Cu -2.53 -4.65 -2.19", "Cu -3.90 -2.25 -2.23", "Cu -2.06 -3.17 -4.61", "Cu 0.99 1.97 -4.60", "O 2.60 -0.89 -2.55", "Cu 3.95 0.33 -2.25", "Cu 5.12 3.10 -2.09", "Cu 0.64 5.32 -2.14", "Cu 3.96 2.09 -4.62", "Cu -0.48 -0.66 -4.57", "O -0.94 -5.48 -2.56", "Cu 2.40 4.66 -4.61", "Cu 0.76 -4.91 -2.13", "O 1.92 6.44 -1.57", "O -0.74 4.15 -2.55", "O -3.84 -0.43 -2.57", "O 5.19 1.41 -1.51", "Cu 0.95 -3.24 -4.55", "Cu 2.57 -2.70 -2.19"]}, "run_times": ["the ground state of a slab in VASP, in PBEsol and then r²SCAN and then HSE06, with its answer to a field (101 atoms): 3,589 s on 16 vCPUs (AMD EPYC).", "a core hole of a slab in VASP, in PBEsol and then r²SCAN and then HSE06, 6 runs (101 atoms): 1,441 to 2,114 s each on 16 vCPUs (AMD EPYC, Intel Xeon)."]}